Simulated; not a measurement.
{"subject": "Diffusion of one Ru adatom on Ru(0001) under 3% of biaxial compression", "series": ["Adatoms on Ru(0001) under 3% of biaxial compression, in which the adatom changes", "Ru adatoms on Ru(0001), under strain, in which the biaxial strain changes"], "substrate": "The cell has Ru₆₄ and one adatom, in 10.46 × 10.46 Å at 60°, and is 21.9 Å high. It was cut from the hcp crystal (a = 2.697 Å in r²SCAN+rVV10, and r²SCAN+rVV10's c/a of 1.577), with close-packed rows along x, and its lowest 32 atoms are held. The clean slab was relaxed in each semilocal method, also from one random shake, which found nothing lower by over 0.02 eV. No other reconstruction was tried, whatever the real face does.", "method": {"r²SCAN+rVV10": "Plane-wave PAW in the DFT code, with a cutoff of 450 eV (the middle of a smooth one), 3 × 3 k-points centred on Γ, Gaussian smearing of 0.15 eV extrapolated to zero, and a dipole correction. Spin is collinear, with a free moment. Each site and saddle is converged to 0.03 eV/Å on DFT's own forces, and each saddle's DFT curvature along its path is negative or nearly zero, unless a doubt says otherwise. Forces had an SCF tolerance of 1e-6 eV an atom, which is looser than the default. Each energy had the default, and the program's search for lower electronic states.", "PBEsol": "Converged in the same way at its own lattice constant (-0.2%), with a cutoff of 420 eV. Its points began at r²SCAN+rVV10's, and it had no search of its own for other sites or paths.", "RPBE": "Converged in the same way at its own lattice constant (+1.4%), with a cutoff of 420 eV. Its points began at r²SCAN+rVV10's, and it had no search of its own for other sites or paths.", "search": "The learned potential PET-MAD-S v1.6.0 and then PET-OMat-S v1.0.0, corrected to this case's 12 r²SCAN+rVV10 points, proposed the structures. From 6 unlike places it found 2 sites and traced 2 paths between sites, and 4 exchanges with one surface atom, of which DFT followed the lowest if it came within about 0.6 eV of the hops. Every energy here is DFT's, but which sites a saddle joins, and the stability of each point in other directions, rest on that corrected potential.", "left_out": "The energies have no zero-point or thermal part, and no spin–orbit coupling. The cell is neutral, and the surface has no defects but those named."}, "known_errors": ["No measurement on a strained, capped, alloyed or partly covered metal was compared. Against 87 measured barriers on flat faces, mostly of metals, r²SCAN+rVV10's median error is 26% (0.08 eV), more often too high than too low, which misses our mark of 20%. Between cases that share an adatom or a substrate and differ by over 0.1 eV, it has the right order in 169 of 186 pairs, with a mean error of 47% of the mean difference. The measurements have errors too, and those of different laboratories sometimes differ severalfold. On the 67 that all three have, the median errors are 25% in r²SCAN+rVV10, 26% in PBEsol and 19% in RPBE.", "Against 26 measured adsorption energies of metal atoms, nearly all on metals, r²SCAN+rVV10's median error is 26% (0.53 eV; always guessing the measured median gives 15%), and it binds too strongly in 21. That misses our mark of 10%.", "A harder search from other starts, begun on another potential, was made for 24 random cases of this sort. It changed none of 31 barriers by over 0.03 eV, and 2 more had a value in only one of the searches. Rearranged structures are only met by chance, and it met one over 0.1 eV below the usual search's lowest in 1 of those cases. In one its lowest site was 1.6 eV (20%) higher.", "In 15 random cases on flat metals, two more layers with a finer k-mesh and more vacuum changed barriers by a mean of 0.01 eV (2% of their mean size) and at most 0.03 eV, and adsorption energies by a mean of 0.04 eV (1% or less of their mean size) and at most 0.14 eV. In 1 case the larger cell gave no barrier. In one more the two cells' lowest sites were unlike structures, 2.8 eV apart.", "In 11 random cases on flat metals, a wider cell changed barriers by a mean of 0.01 eV (3% of their mean size) and at most 0.07 eV, and adsorption energies by a mean of 0.04 eV (1% of their mean size) and at most 0.11 eV. In one more the two cells' lowest sites were unlike structures, 1.1 eV apart."], "meanings": "An adsorption energy is from the clean slab and the free atom, and is negative where the atom binds. A barrier for hopping is the highest saddle on the lowest route that was found from the adatom's lowest site to a copy of it, less that site's energy. A structure counts as rearranged, and not as a site, if an atom of the slab has left its place, or if the adatom lies over 2 Å below where it would touch the slab from above (by covalent radii).", "energies_eV": {"barrier for hopping, in the easiest direction": {"r²SCAN+rVV10": 0.315, "PBEsol": 0.448, "RPBE": 0.39}, "adsorption energy": {"r²SCAN+rVV10": -5.052, "PBEsol": -5.99, "RPBE": -4.568}}, "agreement_between_methods": ["The barrier for hopping spans 0.133 eV among these 3 methods, or 35% of their mean size.", "The adsorption energy spans 1.422 eV among these 3 methods, or 27% of their mean size.", "They agree on the sign of each energy that more than one of them gives."], "rates_per_second": {"about": "At 25, 100, 250 and 400 °C, for crossing one copy of that saddle from the site that its barrier counts from, by transition-state theory with no tunnelling or recrossing. Every method takes r²SCAN+rVV10's prefactors, which treat the adatom alone, on a held slab, as a quantum harmonic oscillator. The prefactors haven't been checked against measurements, and an error of 0.1 eV in a barrier changes a rate 49-fold at 25 °C and 5.6-fold at 400 °C.", "hopping, in the easiest direction": {"prefactor": "2.4e12, 2.4e12, 2.4e12, 2.4e12 (from vibrations of 2.8, 2.8 and 5.3 THz at the site, and 3.1 and 5.6 THz across the saddle)", "r²SCAN+rVV10": "1.2e7, 1.4e8, 2.2e9, 1.1e10", "PBEsol": "6.5e4, 2.2e6, 1.2e8, 1.1e9", "RPBE": "6.2e5, 1.3e7, 4.2e8, 2.9e9", "fastest_over_slowest": "1.8e2, 63, 19, 9.9"}}, "routes_in_r²SCAN+rVV10": {"barrier for hopping, in the easiest direction": "Routes of this height span the whole plane. On the corrected potential one of them has 2 moves, of 1.5 and 1.5 Å, and advances by (1.3, 2.3) Å."}, "sites_and_saddles_in_r²SCAN+rVV10": {"lowest site": {"place": "an hcp hollow (above an atom of the second layer)", "nearest_neighbours_A": "3 Ru at 2.42", "height_over_the_clean_slab's_outermost_atom_A": 1.88, "most_displaced_atom_of_the_slab": "Ru, by 0.10 Å", "adatom's_Bader_charge_e": 0.04, "adatom's_Hirshfeld_moment_muB": 1.69, "cell's_moment_muB": 2.28, "change_in_the_work_function_eV": -0.6, "atoms_around_the_adatom_A": "Ru 0.00 0.00 0.00; Ru 0.00 1.59 -1.82; Ru 1.38 -0.80 -1.82; Ru -1.38 -0.80 -1.82; Ru 2.62 1.51 -1.87; Ru -2.62 1.51 -1.87; Ru 0.00 -3.03 -1.87; Ru 0.00 0.00 -4.00"}, "saddle of the hop": {"energy_over_the_lowest_site_eV": 0.315, "place": "0.2 Å from a bridge", "nearest_neighbours_A": "2 Ru at 2.39, 1 Ru at 2.77", "height_over_the_clean_slab's_outermost_atom_A": 1.98, "most_displaced_atom_of_the_slab": "Ru, by 0.08 Å", "adatom's_Bader_charge_e": 0.1, "adatom's_Hirshfeld_moment_muB": 2.14, "cell's_moment_muB": 2.58, "change_in_the_work_function_eV": -0.63, "adatom's_rough_share_of_the_motion_along_the_path": 0.96, "atoms_around_the_adatom_A": "Ru 0.00 0.00 0.00; Ru 1.37 0.23 -1.95; Ru -1.37 0.23 -1.95; Ru 0.00 -2.01 -1.90; Ru 0.00 2.49 -1.93; Ru 2.62 -2.04 -1.97; Ru -2.62 -2.04 -1.97; Ru 2.62 2.51 -1.98; Ru -2.62 2.51 -1.98"}, "other site 1": {"energy_over_the_lowest_site_eV": 0.265, "place": "an fcc hollow (above no atom of the second layer)", "nearest_neighbours_A": "3 Ru at 2.47", "height_over_the_clean_slab's_outermost_atom_A": 1.99, "most_displaced_atom_of_the_slab": "Ru, by 0.07 Å", "adatom's_Bader_charge_e": 0.1, "adatom's_Hirshfeld_moment_muB": 2.12, "cell's_moment_muB": 2.4, "change_in_the_work_function_eV": -0.64, "atoms_around_the_adatom_A": "Ru 0.00 0.00 0.00; Ru 0.00 -1.54 -1.93; Ru -1.33 0.77 -1.93; Ru 1.34 0.77 -1.93; Ru -2.62 -1.51 -1.97; Ru 2.62 -1.51 -1.97; Ru 0.00 3.03 -1.97"}}, "clean_surface": {"work_function_eV": {"r²SCAN+rVV10": 5.3, "PBEsol": 5.3, "RPBE": 4.97}, "top_layer's_d_band_centre_from_the_Fermi_level_eV": {"r²SCAN+rVV10": {"Ru": -1.7}}}, "free_atom": {"moment_muB": {"r²SCAN+rVV10": 4.0, "PBEsol": 4.0, "RPBE": 4.0}}, "notes_on_the_results": {"doubts": ["The methods give the adatom unlike spins at its lowest site, with 1.7 μB in r²SCAN+rVV10, 0.0 μB in PBEsol and 0.0 μB in RPBE."]}, "run_times": ["r²SCAN+rVV10 relaxation of a bulk metal in the DFT code (2 atoms): 12 s on 8 vCPUs (AMD EPYC).", "r²SCAN+rVV10 relaxation of a clean slab (64 atoms): 314 s on 16 vCPUs (AMD EPYC).", "search for sites and paths on the learned potential PET-MAD-S v1.6.0 (65 atoms): 217 s on 8 vCPUs (AMD EPYC).", "r²SCAN+rVV10 single points that steer the search in the DFT code, 2 runs (65 atoms): 156 to 169 s each on 16 vCPUs (AMD EPYC).", "search for sites and paths on the learned potential PET-OMat-S v1.0.0, corrected to the DFT points so far, 3 runs (65 atoms): 63 to 119 s each on 8 vCPUs (AMD EPYC, Intel Xeon).", "r²SCAN+rVV10 points that settle a minimum, and its search for lower states, in the DFT code, 2 runs (65 atoms): 413 to 557 s each on 16 vCPUs (AMD EPYC).", "r²SCAN+rVV10 points that settle a saddle, and its search for lower states, in the DFT code (65 atoms): 701 s on 16 vCPUs (AMD EPYC).", "r²SCAN+rVV10 single point of a clean slab, with the search for lower states, in the DFT code (64 atoms): 406 s on 16 vCPUs (AMD EPYC).", "r²SCAN+rVV10 states of a free atom in the DFT code (1 atoms): 40 s on 8 vCPUs (AMD EPYC).", "r²SCAN+rVV10 single points for the adatom's vibrations in the DFT code, 2 runs (65 atoms): 422 to 507 s each on 16 vCPUs (AMD EPYC).", "PBEsol relaxation of a bulk metal in the DFT code (2 atoms): 8 s on 8 vCPUs (AMD EPYC).", "PBEsol relaxation of a clean slab, 2 runs (64 atoms): 22 to 298 s each on 16 vCPUs (AMD EPYC).", "PBEsol single point of a clean slab, with the search for lower states, in the DFT code (64 atoms): 291 s on 16 vCPUs (AMD EPYC).", "PBEsol states of a free atom in the DFT code (1 atoms): 14 s on 8 vCPUs (AMD EPYC).", "PBEsol points that settle a minimum, and its search for lower states, in the DFT code, 2 runs (65 atoms): 477 to 564 s each on 16 vCPUs (AMD EPYC).", "PBEsol points that settle a saddle, and its search for lower states, in the DFT code (65 atoms): 818 s on 16 vCPUs (AMD EPYC).", "RPBE relaxation of a bulk metal in the DFT code (2 atoms): 8 s on 8 vCPUs (AMD EPYC).", "RPBE relaxation of a clean slab, 2 runs (64 atoms): 23 to 290 s each on 16 vCPUs (AMD EPYC).", "RPBE single point of a clean slab, with the search for lower states, in the DFT code (64 atoms): 247 s on 16 vCPUs (AMD EPYC).", "RPBE states of a free atom in the DFT code (1 atoms): 16 s on 8 vCPUs (AMD EPYC).", "RPBE points that settle a minimum, and its search for lower states, in the DFT code, 2 runs (65 atoms): 419 to 645 s each on 16 vCPUs (AMD EPYC).", "RPBE points that settle a saddle, and its search for lower states, in the DFT code (65 atoms): 600 s on 16 vCPUs (AMD EPYC)."]}